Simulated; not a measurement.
{"formula": "Y4IrIn", "space_group": "F-43m", "property": "vacancy", "of": {"defect": "Ir vacancy", "charge": 0}, "method": {"name": "r²SCAN supercell, relaxed in a fixed cell", "program": "dft", "known_error": "In 25 pure metals the vacancy's energy was 0.3 eV from the measured one on average and up to 1.1 eV off; no alloy or metallic compound was checked, and of magnetic compounds only two oxides, whose O vacancies were 0.3 and 0.9 eV too high."}, "notes": ["It is in a ferromagnetic supercell of 48 atoms that repeats every 9.7 Å.", "In the compound the chemical potential of Ir is at most its element's, and wherever it is lower, the vacancy costs less by as much.", "The values leave out spin–orbit coupling."], "caution": "Some of these results are doubtful; see the notes after them.", "structure": {"cell": {"a": 13.688}, "sites": [["Y", "16e", 0.0987, 0.0987, 0.0987], ["Y", "24f", 0.3093, 0, 0], ["Y", "24g", 0.5581, 0.25, 0.25], ["Ir", "16e", 0.8907, 0.8907, 0.8907], ["In", "16e", 0.333, 0.333, 0.333]], "relaxed_in": "r²SCAN", "starting_structure": "a calculated one from the Materials Project"}, "values": {"formation_energy_with_its_atom_put_in_its_element_eV": 2.74, "the_same_with_no_atom_moved_eV": 3.0, "element_as": "fcc Ir (space group Fm-3m)", "change_of_net_moment_muB": null}, "ground_state": {"method": "r²SCAN", "program": "dft", "energy_above_hull_meV_per_atom": 7, "magnetic_order": "ferromagnetic", "kind_of_order_is_decided_in_this_method": false}, "notes_on_the_results": {"notes": ["Relaxing moves the nearest atoms: 6 Y by 0.03 Å outwards on average.", "It changes the crystal's net moment by −1.31 μB. The supercell loses most of its net moment, so a lone defect's effect on the moment may be very different.", "A learned potential (PET-OMat) gave DFT its first guess, and found no other low minimum by pushing the atoms around this vacancy.", "The remaining notes are on the crystal's structure and ground state.", "DFT often gives a metal weak moments that the real one lacks, so this one's may not be real.", "The moments vanish in a run with spin–orbit coupling, so the magnetic order that is given may exist only without it."]}, "run_times": {"this_property": ["The learned potential PET-OMat, relaxations of a supercell with a vacancy (47 atoms, 1 defect position): 27 s on 16 vCPUs (AMD EPYC).", "r²SCAN relaxation in a fixed cell, 2 runs (16 k-points, spin-polarised, 4 steps): 2.4 min (48 atoms) and 3.2 min (47 atoms) on 16 vCPUs (AMD EPYC).", "r²SCAN single point, 3 runs: from 54 s (24 atoms, 6×6×6 k-mesh, spin-polarised) to 2.0 min (47 atoms, 108 k-points) on 16 vCPUs (AMD EPYC), summing to 3.9 min.", "r²SCAN single point (24 atoms, 32 k-points, spin-polarised): 79 s on 4 vCPUs (AMD EPYC).", "Together these used 2.7 vCPU-hours.", "Its runs, timed or not, include those on the perfect crystal, but not any shared ones behind its element's energy."]}}